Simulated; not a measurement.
{"formula": "SbO2", "space_group": "C2/c", "property": "doping limits", "method": {"name": "r²SCAN supercells of the charged native defects, at one k-point, corrected for their size, and set against HSE06's band edges", "program": "VASP 6.6.1, with our DFT code for the band edges and the permittivity, and pydefect 0.10.1 for the correction", "known_error": "Where two crystals' limits differed by 0.75 eV or more, the one with the lower value had reached the higher measured carrier density in 26 of 26 p-type pairs, mostly against three oxides, and 36 of 47 n-type ones, and in wide gaps the limits can be too hopeful by 0.7 eV or more."}, "notes": ["The limits are from vacancies of Sb and O; interstitial Sb and O; the antisites Sb on O and O on Sb. Net charges are in brackets, with any spin. The elements' usual charges are no guide here, so each is taken with its electrons paired at growing charges of both signs, up to one that is too great for it, and beyond 4 only as far as its ions' full charges lead. Unpaired electrons are tried where one of those states has a level for them. A listed state needn't be the defect's stable one anywhere in the gap, and at a high charge may include carriers that the host traps beside it. A defect that rebuilds its bonds in a way that wasn't calculated may cost less, which would make a limit too hopeful. The supercell has 72 atoms, and its images lie 10.2 Å apart. There, at one mean-value k-point, away from Γ, VASP relaxed 161 defect structures with PBEsol, and then, with r²SCAN, each defect's best at each charge that it held. A relaxation stops, often at its first step in the second functional, once it is predicted to gain under 4 meV more in the first or 8 meV in the second, and that gain is counted. One that runs out of steps may have up to 50 meV left. The size correction (after Kumagai and Oba) uses a static permittivity of 12 to 31 by axis.", "A limit is the Fermi level at which the first of these native defects costs nothing, and says nothing of whether a dopant dissolves or is shallow.", "The remaining notes are on the crystal's structure and ground state.", "The gap in r²SCAN is typically 20 to 30% too narrow, by our tests."], "caution": "Some of these results are doubtful; see the notes after them.", "structure": {"cell": {"a": 12.127, "b": 4.864, "c": 5.406, "beta": 104.21}, "sites": [["Sb", "4c", 0.25, 0.25, 0], ["Sb", "4e", 0, 0.2124, 0.25], ["O", "8f", 0.0938, 0.0876, 0.9657], ["O", "8f", 0.1924, 0.4483, 0.6761]], "relaxed_in": "r²SCAN", "starting_structure": "a measured one from the Crystallography Open Database"}, "values": {"host_band_gap_eV": 3.51, "p_type_limit_above_valence_band_eV": 0.47, "n_type_limit_below_conduction_band_eV": 0.41, "growth_for_these_limits": "the best for each doping", "are_only_lower_bounds": true}, "ground_state": {"method": "r²SCAN", "program": "our DFT code", "energy_above_hull_meV_per_atom": 0, "magnetic_order": "none"}, "notes_on_the_results": {"notes": ["Aligned by the mean electrostatic potential, HSE06's valence-band top lies 0.49 eV below r²SCAN's, and its conduction-band bottom 0.28 eV above r²SCAN's, whose gap is 2.73 eV with the supercell's settings. These values leave out spin–orbit coupling, which hardly changes the ground state's gap. The chemical potentials are bounded by the crystal's competing phases, calculated in our DFT code with r²SCAN at 0 K, and by O₂ at 1000 K and 1 bar, with free energies from CODATA and the NIST-JANAF tables. Any lower form of its own formula is ignored.", "p-type limit: 0.47 eV, counted from the valence-band top into the gap. With the Fermi level there, interstitial Sb (5+) costs nothing. This is in the growth that favours p-type doping most, with chemical potentials, counted from the elements at 0 K, of −2.30 eV for Sb and −1.10 eV for O, in equilibrium with O₂ gas at 1000 K and 1 bar.", "In that growth, with the Fermi level at the valence-band top, the formation energies, in the order in which the donors would pin it, are −2.35 eV for interstitial Sb (5+), −0.79 eV for the O vacancy (2+), −1.08 eV for interstitial Sb (4+, spin 1/2), −1.16 eV for Sb on O (5+), −0.33 eV for interstitial Sb (3+), 0.26 eV for Sb on O (4+, spin 1/2), 1.82 eV for Sb on O (3+), 2.53 eV for interstitial O (4+), 2.81 eV for interstitial O (3+, spin 1/2), 1.11 eV for the O vacancy (+, spin 1/2), 2.37 eV for interstitial O (2+), 2.40 eV for interstitial Sb (2+, spin 1/2), 6.61 eV for O on Sb (4+, spin 1/2), 4.06 eV for Sb on O (2+, spin 1/2), 2.03 eV for interstitial O (+, spin 1/2), 7.40 eV for O on Sb (3+), 8.25 eV for O on Sb (2+, spin 1/2), 5.09 eV for interstitial Sb (+), 5.77 eV for Sb on O (+) and 7.31 eV for O on Sb (+). Where a defect costs more at a greater charge, by these energies it never takes that charge with the Fermi level in the gap. For the Sb vacancy (+) and the Sb vacancy (3+) there is only a rough estimate from PBEsol, by which each would pin the Fermi level later. Interstitial Sb (5+) has 5 O at 1.94 to 2.08 Å, and one Sb atom has moved 1.4 Å away from it.", "n-type limit: 0.41 eV, counted from the conduction-band bottom into the gap. With the Fermi level there, the Sb vacancy (3−) costs nothing. This is in the growth that favours n-type doping most, with chemical potentials, counted from the elements at 0 K, of −0.57 eV for Sb and −1.96 eV for O, in equilibrium with solid Sb₂O₃ from the Materials Project.", "In that growth, with the Fermi level at the conduction-band bottom, the formation energies, in the order in which the acceptors would pin it, are −1.24 eV for the Sb vacancy (3−), −0.27 eV for the O vacancy (2−), −0.57 eV for O on Sb (5−), −0.53 eV for the Sb vacancy (5−), 0.53 eV for the O vacancy (4−), 1.22 eV for O on Sb (4−, spin 1/2), 1.48 eV for interstitial O (4−), 1.49 eV for the Sb vacancy (4−, spin 1/2), 1.52 eV for interstitial O (3−, spin 1/2), 1.05 eV for the Sb vacancy (2−, spin 1/2), 1.13 eV for interstitial O (2−), 0.63 eV for the O vacancy (−, spin 1/2), 5.17 eV for O on Sb (7−), 3.44 eV for O on Sb (3−), 5.47 eV for Sb on O (3−), 4.10 eV for O on Sb (2−, spin 1/2), 5.76 eV for Sb on O (2−, spin 1/2), 2.89 eV for interstitial O (−, spin 1/2), 3.48 eV for the Sb vacancy (−, spin 1), 6.06 eV for Sb on O (−), 6.48 eV for interstitial Sb (−) and 6.72 eV for O on Sb (−). Where a defect costs more at a greater charge, by these energies it never takes that charge with the Fermi level in the gap. For a lower form of O on Sb (7−) there is only a rough estimate from PBEsol, by which it would pin the Fermi level later. Around the Sb vacancy (3−), its 4 nearest O (at first 2.03 to 2.21 Å away) move about 0.05 Å outwards.", "HSE06 often falls short in a gap this wide. DD-RSH-CAM, a hybrid whose exact exchange follows the crystal's screening in r²SCAN, puts the band edges 4.2 eV apart, by our DFT code and without spin–orbit coupling. In oxides that is often 0.5 eV or more too wide. With its edges in place of HSE06's, the same defects would give a p-type limit of 0.92 eV and an n-type limit of 0.69 eV. In our tests on four oxides and nitrides, published n-type limits lay within about 0.2 eV of DD-RSH-CAM's, and three p-type ones between the two hybrids'.", "The O vacancy (4+), the O vacancy (3+), Sb on O (7+) and Sb on O (6+) are left out, since each doesn't hold that charge here, and takes electrons from the valence band or from distant atoms. Interstitial Sb (3−), interstitial Sb (2−) and O on Sb (6−) are left out, since each doesn't hold that charge here, and gives electrons to the conduction band or to distant atoms. The O vacancy (3−) is left out, since it gave no energy, so a limit may in truth lie deeper in the gap. Whether a defect holds a charge was tested only in PBEsol or r²SCAN, so a state that is left out might be held with the Fermi level between r²SCAN's band edge and HSE06's. The p-type limit lies beyond r²SCAN's own band edge, so such a state could pin the Fermi level sooner. A hole or an electron in a wide orbital that is made of a band's own states is taken to move with that band's edge from r²SCAN to HSE06. The formation energies above include that change, which is 0.99 eV for interstitial O (2+), 0.49 eV for interstitial O (+, spin 1/2) and 0.99 eV for O on Sb (+)."]}, "run_times": {"this_property": ["Our DFT code, r²SCAN single point (12 atoms, 60 k-points): 4 s on 4 vCPUs (AMD EPYC).", "Our DFT code, HSE06 single point with band energies (12 atoms, 60 k-points, bands at 3 k-points): 2.5 min on 16 vCPUs (Intel Xeon).", "Our DFT code, r²SCAN single point with band energies (12 atoms, 120 k-points, bands at 4 k-points): 8 s on 4 vCPUs (AMD EPYC).", "Our DFT code, r²SCAN DFPT Γ-point phonons, permittivity and Born charges with their ground state (12 atoms, 100 k-points, further k-points of its own for the field's response): 26 s on 16 vCPUs (AMD EPYC).", "pydefect, finite-size charge corrections, 204 runs: 1 to 3 s each on 4 vCPUs, summing to 6.6 min.", "Our DFT code, r²SCAN DFPT permittivity and Born charges with their ground state (12 atoms, 100 k-points, further k-points of its own for the field's response): 13 s on 16 vCPUs (AMD EPYC).", "Our DFT code, RPA@r²SCAN dielectric matrix at one q-point with its ground state (12 atoms, 6 k-points, 645 empty bands, 150 eV screening cutoff): 11 s on 16 vCPUs (Intel Xeon).", "Our DFT code, DD-RSH-CAM single point (12 atoms, 60 k-points): 23 s on 16 vCPUs (AMD EPYC).", "Our DFT code, DD-RSH-CAM's screened stand-in single point with band energies (12 atoms, 60 k-points, bands at 3 k-points): 60 s on 16 vCPUs (Intel Xeon).", "Its runs, timed or not, include those on the perfect crystal, and any on an element, but not those behind its hull of competing phases."]}}